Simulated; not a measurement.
{"formula": "VRhSi", "space_group": "Pnma", "property": "plasma frequency and Fermi velocity", "method": {"name": "r²SCAN", "program": "The DFT code and BoltzTraP2 26.3.1", "known_error": "In our tests on 28 metals, its plasma frequencies missed the measured ones by 13% in the median and were mostly too high, most of all in the magnets Fe and FeSn, at 1.7 and 2.6 times the measured."}, "notes": ["BoltzTraP2 interpolated the bands from 216 irreducible k-points. The sums over the Fermi surface are at 300 K, without spin–orbit coupling. The plasma frequency is Drude's, unscreened. All electrons are taken to have one mean free path λ, which isn't calculated. Correlations that make electrons heavier are left out.", "These are the figures of the magnetic order that is given, and can change much with that order.", "The remaining notes are on the crystal's structure and ground state.", "r²SCAN can give a metal moments that are too large, or that the real one lacks, and can choose the wrong order.", "r²SCAN's large moments on V made several metals' volumes over 5% too large in our tests."], "structure": {"cell": {"a": 6.027, "b": 3.86, "c": 7.093}, "sites": [["V", "4c", 0.026, 0.25, 0.1862], ["Rh", "4c", 0.1531, 0.25, 0.5604], ["Si", "4c", 0.2613, 0.25, 0.8804]], "relaxed_in": "r²SCAN", "starting_structure": "a calculated one from the Open Quantum Materials Database"}, "values": {"plasma_frequency_eV": 1.99, "rms_fermi_velocity_1e5_m_per_s": 1.67, "resistivity_times_mean_free_path_1e-16_ohm_m2": 22.3, "lowest_plasma_frequency_eV": 1.6, "highest_plasma_frequency_eV": 2.35, "resistivity_times_mean_free_path_along_best_axis_1e-16_ohm_m2": 16.6, "resistivity_times_mean_free_path_along_worst_axis_1e-16_ohm_m2": 31.1}, "ground_state": {"method": "r²SCAN", "program": "dft", "energy_above_hull_meV_per_atom": 0, "magnetic_order": "antiferromagnetic"}, "notes_on_the_results": {"notes": ["The plasma frequency is 2.35 eV along b, 1.93 along a and 1.60 along c, with a root mean square of 1.99. On their own k-mesh, these sums have 0.74 states per eV and atom at the Fermi level.", "The resistivity times λ is 16.6 × 10⁻¹⁶ Ω m² along b, 23.6 along a and 31.1 along c, with a harmonic mean of 22.3."]}, "run_times": {"this_property": ["r²SCAN single point with band energies, 3 runs (12 atoms, 540 k-points, spin-polarised): from 32 s (bands at 90 k-points) to 44 s (bands at 320 k-points) on 16 vCPUs (AMD EPYC), summing to 2.0 min.", "BoltzTraP2, band interpolation and Boltzmann transport, 2 runs (12 atoms, 12 bands): 6 s (90 irreducible k-points) and 6 s (216 irreducible k-points) on 4 vCPUs (AMD EPYC).", "Together these used 32 vCPU-minutes."]}}